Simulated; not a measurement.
{"formula": "C10H8ClN3O2", "space_group": "P-1", "property": "band gap", "method": {"name": "HSE06, without phonons or spin–orbit coupling, but for the values that name the coupling", "program": "dft", "known_error": ""}, "notes": ["Coordinates of k are in the reciprocal axes of the conventional cell."], "structure": {"cell": {"a": 7.378, "b": 7.845, "c": 9.273, "alpha": 99.39, "beta": 102.54, "gamma": 96.93}, "sites": [["C", "2i", 0.0105, 0.1616, 0.2533], ["C", "2i", 0.0473, 0.7111, 0.8262], ["C", "2i", 0.0698, 0.0136, 0.8012], ["C", "2i", 0.1832, 0.7609, 0.9611], ["C", "2i", 0.2041, 0.0631, 0.9362], ["C", "2i", 0.2606, 0.9371, 0.0189], ["C", "2i", 0.3103, 0.6438, 0.5874], ["C", "2i", 0.3337, 0.4778, 0.6398], ["C", "2i", 0.333, 0.9323, 0.5668], ["C", "2i", 0.4078, 0.8149, 0.6614], ["H", "2i", 0.0108, 0.4258, 0.2175], ["H", "2i", 0.0261, 0.1119, 0.7378], ["H", "2i", 0.1172, 0.1988, 0.3585], ["H", "2i", 0.2172, 0.3746, 0.5797], ["H", "2i", 0.266, 0.1989, 0.9806], ["H", "2i", 0.3414, 0.4961, 0.7604], ["H", "2i", 0.4327, 0.8902, 0.216], ["H", "2i", 0.465, 0.4361, 0.623], ["O", "2i", 0.2044, 0.8304, 0.447], ["O", "2i", 0.3694, 0.0909, 0.5822], ["N", "2i", 0.1917, 0.6485, 0.4628], ["N", "2i", 0.3922, 0.9843, 0.1568], ["N", "2i", 0.466, 0.1478, 0.2101], ["Cl", "2i", 0.2604, 0.6031, 0.0608]], "relaxed_in": "r²SCAN+rVV10", "starting_structure": "a measured one from the Crystallography Open Database"}, "values": {"band_gap_eV": 2.6, "gap_type": "indirect", "valence_top_at": "zone-boundary point k = (0, 0.5, 0)", "conduction_bottom_at": "zone-boundary point k = (0.5, 0, −0.5)", "least_direct_gap_eV": 2.66, "least_direct_gap_at": "zone-boundary point k = (0, 0.5, 0)", "band_gap_with_spin_orbit_eV": 2.6}, "ground_state": {"method": "r²SCAN+rVV10", "program": "dft", "energy_above_hull_meV_per_atom": 376, "band_gap_eV": 1.93, "magnetic_order": "none"}, "notes_on_the_results": {"notes": ["Spin–orbit coupling doesn't change the gap in r²SCAN on this structure, and so is taken not to change HSE06's.", "The remaining notes are on the crystal's structure and ground state.", "Its volume ends 6% smaller than in the measured structure from which it began. The calculation leaves out thermal and zero-point expansion."]}, "run_times": {"this_property": ["HSE06 single point with band energies (48 atoms, 18 k-points, bands at 7 k-points): 22 s on 32 vCPUs (AMD EPYC).", "r²SCAN single point, 2 runs (48 atoms): 8 s (18 k-points) and 13 s (80 k-points) on 16 vCPUs.", "r²SCAN single point with band energies, 2 runs (48 atoms, 18 k-points): 17 s (bands at 107 k-points) and 23 s (bands at 90 k-points) on 16 vCPUs.", "r²SCAN+SOC single point with band energies (48 atoms, 18 k-points, with a search for the band edges over many further k-points): 19 s on 16 vCPUs (AMD EPYC).", "Together these used 33 vCPU-minutes.", "Of these, the runs added for a study of the band edges with spin–orbit coupling (methods run: r²SCAN, r²SCAN+SOC) used 21 vCPU-minutes.", "A calculation may also rest on runs that weren't added for it."]}}